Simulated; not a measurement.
{"reaction": "[Sn(H₂O)₅]²⁺ + C₃H₄N₂ ⇌ [Sn(C₃H₄N₂)(H₂O)₃]²⁺ + 2 H₂O", "what": "Binding of C₃H₄N₂, to give Sn(II) with 1 × imidazole, at a net charge of +2", "ligand": {"name": "imidazole", "as_a_neutral_molecule": "C₃H₄N₂", "SMILES_without_its_movable_protons,_and_with_its_donors_numbered": "c1c[n-:1]c[n:2]1"}, "about": "An equilibrium in water at 25 °C and infinite dilution, of the sort that decides what wet etches, cleans and polishes dissolve and keep in solution. A complex here has one central atom, and is given in its lowest form found, with whatever number of bound waters that has. Ions and ligands are crossed to fill series, so many of these species would really precipitate, polymerise or react further, or form too slowly to be seen, and none of that is considered.", "series": ["Binding of C₃H₄N₂, to give M(II) with 1 × imidazole, at a net charge of +2", "Binding of L, with a charge of 0, to give Sn(II) with 1 × L, at a net charge of +2", "Binding of C₃H₄N₂, to give Sn(II) with n × imidazole, at a net charge of +2"], "method": {"solvent": "There are two models of the water, both inside a continuum. The fuller one gives each solute 12 explicit outer waters, beyond any that are bound to its centre. The other has no outer waters. The continuum has no hydrogen bonds, and hydrates small or highly charged ions too weakly, so without outer waters a reaction that neutralises charge is often too favourable by many powers of ten.", "structures": "The learned potential OrbMol-v2, with a cheap continuum and corrections from DFT, searched the number of bound waters, the donors, the protons' places, the shape and the conformation. The lowest forms were then relaxed in B3LYP-D4 by PySCF, in C-PCM water with SMD's radii, with def2-SVP on H to F, def2-TZVP on heavier atoms (less the main groups' f functions), and diffuse functions on N, chalcogens and halogens. They were ranked by their free energy in ωB97M-V, the main method, less 8 kJ/mol for each bound water, which is our estimate of its gain from outer waters. The lowest was given outer waters, as were any close second and any likely form with one or two more bound waters, which may last only among outer ones. The lowest of those was then taken, by that method and the potential's vibrations, or by DFT's own where those were in doubt. It's used in every method. The model with no outer waters uses the form from which that cluster was begun, which needn't be its own lowest. Except under its clusters, a species is described below as it is with no outer waters.", "outer_waters": "The learned potential searched about 250 arrangements of the outer waters on that form, and B3LYP-D4 relaxed the whole of the likeliest cluster in which the solute keeps its protons and ligands. Its vibrations are from one-sided differences of DFT's forces, less the potential's estimate of their anharmonic error. A solute X has the chemical potential of X(H₂O)₁₂, less that of (H₂O)₁₂ at a twelfth of the liquid's concentration. One minimum so stands for the liquid's many arrangements. Bound waters may come off as it relaxes, which leaves more than 12 outer ones, and those further ones are subtracted at water's own chemical potential. The solute's conformation isn't searched again among the waters, so it may keep an inner hydrogen bond that they would really open. A free ligand, or an ion with only water's ligands, usually has the mean of two or three independent searches. Any CCSD(T) value with outer waters is ωB97M-V's, plus what CCSD(T) changes in the reaction without them, in which each proton is for this counted as H₃O⁺ less H₂O. There is none if a species has another form among the waters.", "free_energies": "All methods share the terms for nuclear motion: a rigid rotor with B3LYP-D4's unscaled harmonic vibrations, from differences of its forces, with Grimme's free-rotor entropy for modes under about 100 cm⁻¹. Small imaginary wavenumbers, which waters' nearly free turns often give, count as real. The terms include the spin's multiplicity and the symmetry number, which for a complex and its clusters is that of its donors on the nearest ideal polyhedron, halved if it's chiral and its ligand isn't. A linear complex has the whole molecule's, if that is larger. Other forms, conformers and orbital degeneracy aren't counted. Solutes are at 1 mol/L, and water is the pure liquid.", "further_searches": "The outer waters of [Sn(H₂O)₅]²⁺ were searched three more times than usual, since its first result was in doubt, and it has the mean of the clusters that are given below.", "energies": "Final energies are single points by PySCF, in the def2-TZVPD basis with density fitting, in SMD's continuum of water at 25 °C, with SMD18's radii for Br and I and at least 2 Å for each metal. Elements past Kr have def2's scalar-relativistic core potentials, and there is no other relativity, no spin–orbit coupling and no counterpoise correction. The second continuum is C-PCM, with 1.2 times the van der Waals radii (1.32 Å for H, and at least 2.4 Å for metals) and no surface tensions. The values in a vacuum are on the same structures. There most ions with two or more negative charges don't bind their last electrons, which only the basis holds in. CCSD(T) is a composite estimate of its basis limit in a vacuum, with ωB97M-V's solvation energy added: Hartree–Fock in quadruple zeta, MP2's correlation extrapolated from triple and quadruple zeta (both by PySCF), and Psi4's DLPNO-CCSD(T) less its local MP2 in triple zeta, with its normal cut-offs, but for a tight one on pairs and looser ones on triples. The bases are jun-cc-pV(n+d)Z for H, B to F and Al to Cl, cc-pwCVnZ for the d block, and aug-cc-pwCVnZ less its highest diffuse shell for the heavier p block, with core potentials from Cu on. The d block's outer cores and the heavier p block's d shells are correlated, and other cores are frozen. On 14 small reactions of ours, the local approximation was 0.014 eV (0.6% of their mean size) from canonical CCSD(T) on average, and at most 0.04 eV (3%), and bound every complex a little too weakly.", "water": "With outer waters, a water molecule's chemical potential is the step from (H₂O)₁₂ to (H₂O)₁₃, by the means of about 16 searches of each. Without them, it's that of one molecule in the continuum, at 55.34 mol/L.", "properties": "Charges, spins and Wiberg's bond orders are of ωB97M-V's orbitals in SMD, in intrinsic atomic orbitals that are built on the free atoms' Hartree–Fock orbitals. The frontier levels are that calculation's too, where the lowest empty one is often a diffuse state, and the dipole is about the centre of mass.", "tests": "Of 464 species that were searched again with twice the starts, 13 came out over 14 kJ/mol lower with outer waters, which is 2.5 powers of ten in a constant, and 13 as much higher. The largest fall was 25 kJ/mol. Of 925 searches of outer waters on ions that had several, 1 ended over 25 kJ/mol above their middle one, or the lower of two. Such a stray is left out, but wouldn't be noticed in a complex with a ligand, which nearly always has only one. In 189 reactions with no outer waters, ωB97M-V/def2-QZVPPD was 2.9 kJ/mol from the main method on average (4.2% of their free energies' mean size). In 189 reactions with no outer waters, ωB97M-V by Psi4 was 0.9 kJ/mol from the main method on average (1.3% of their free energies' mean size).", "runs": "The runs below include those on rival forms, whose warnings needn't apply to the forms that are used."}, "results": [{"model": "with 12 outer waters", "equation": "[Sn(H₂O)₅]²⁺ + C₃H₄N₂ ⇌ [Sn(C₃H₄N₂)(H₂O)₃]²⁺ + 2 H₂O", "known_error": "Against 553 binding constants that were measured, or follow from measured constants, ωB97M-V's values with 12 outer waters were 2.5 powers of ten off on average (50% of their mean size), with a mean error of +1.8. The other methods' average misses were: PBE0-D3(BJ) 3.3, r²SCAN-D4 2.9, CCSD(T) 2.5 (on 131). Between like-charged cases that differ only in the ion or the ligand, the 2741 changes were off by 67% of their measured mean size, and 92% of the 1754 of a power of ten or more had the right sign. Within one oxidation state, the 2708 changes were off by 67% of their measured mean size, and 92% of the 1736 of a power of ten or more had the right sign. The check of ωB97M-V, whose marks were 2 powers of ten, 50% and 85%, was missed. For the 270 with a ligand that we class, like this one, as binding by one donor, the mean error was +0.3, with a standard deviation of 1.9. For the 78 with this case's charges, the mean error was +2.4, with a standard deviation of 1.8. For the 15 with this ion, the mean error was +0.1, with a standard deviation of 3.9. For the 24 with this ligand, the mean error was +1.0, with a standard deviation of 1.2.", "scatter": "Independent searches of one solute's outer waters scatter by about 6 kJ/mol, which here is a standard deviation of about 1.3 in the value.", "log₁₀ K of binding": {"ωB97M-V": 1.9, "PBE0-D3(BJ)": 3.1, "r²SCAN-D4": 1.9, "CCSD(T)": 3.4}, "agreement": "The 4 methods agree in sign, and span 1.5, or 79% of ωB97M-V's value. They share the structures and the model of the water, whose errors aren't in that spread."}, {"model": "with no outer waters", "equation": "[Sn(H₂O)₅]²⁺ + C₃H₄N₂ ⇌ [Sn(C₃H₄N₂)(H₂O)₃]²⁺ + 2 H₂O", "known_error": "Against 553 binding constants that were measured, or follow from measured constants, ωB97M-V's values with no outer waters were 9.3 powers of ten off on average (185% of their mean size), with a mean error of +9.3. The other methods' average misses were: PBE0-D3(BJ) 10.0, r²SCAN-D4 10.1, LC-ωPBE-D3(BJ) 10.4, CCSD(T) 9.1 (on 188). Between like-charged cases that differ only in the ion or the ligand, the 2741 changes were off by 121% of their measured mean size, and 93% of the 1754 of a power of ten or more had the right sign. Within one oxidation state, the 2708 changes were off by 120% of their measured mean size, and 93% of the 1736 of a power of ten or more had the right sign. The check of ωB97M-V, whose marks were 2 powers of ten, 50% and 85%, was missed. For the 270 with a ligand that we class, like this one, as binding by one donor, the mean error was +6.9, with a standard deviation of 5.1. For the 78 with this case's charges, the mean error was +4.3, with a standard deviation of 3.5. For the 15 with this ion, the mean error was +10.8, with a standard deviation of 7.8. For the 24 with this ligand, the mean error was +1.2, with a standard deviation of 1.1.", "log₁₀ K of binding": {"ωB97M-V": 5.1, "PBE0-D3(BJ)": 5.6, "r²SCAN-D4": 4.6, "LC-ωPBE-D3(BJ)": 7.2, "CCSD(T)": 6.6}, "agreement": "The 5 methods agree in sign, and span 2.6, or 51% of ωB97M-V's value. They share the structures and the model of the water, whose errors aren't in that spread.", "in_another_continuum": {"ωB97M-V in C-PCM": 6.0}}], "free_energy's_parts_kJ_per_mol": {"ωB97M-V energy in a vacuum": -65.4, "ωB97M-V SMD solvation": 42.8, "B3LYP-D4 nuclear motion, with spin and symmetry": -6.8, "total with no outer waters": -29.3, "ωB97M-V change to the model with outer waters": 18.3, "total with 12 outer waters": -11.1}, "species": [{"species": "[Sn(H₂O)₅]²⁺", "spin": "singlet", "coordination_number": 5, "shape": "irregular, and nearest to square pyramidal", "bonds_to_the_centre": [{"donor": "H₂O", "B3LYP-D4_lengths_Å": [2.319, 2.481, 2.482, 2.491, 2.507], "ωB97M-V_bond_orders": [0.33, 0.26, 0.25, 0.25, 0.25]}], "ωB97M-V_charges_e": {"Sn": 1.26, "H₂O, on average": 0.15}, "most_positive_proton": {"on": "O", "ωB97M-V_charge_e": 0.44, "B3LYP-D4_bond_length_Å": 0.973}, "ωB97M-V_levels_eV": {"highest filled": -10.221, "lowest empty": 0.489}, "ωB97M-V_dipole_D": 5.11, "ωB97M-V_SMD_solvation_energy_kJ_per_mol": -917.5, "CCSD_T1_diagnostic": 0.0118, "B3LYP-D4_zero_point_energy_kJ_per_mol": 315.7, "symmetry_number": 4, "searched": {"relaxations by the learned potential": 264, "constitutions ranked by DFT": 10, "forms that DFT began to relax": 6}, "other_forms": [{"form": "[Sn(H₂O)₆]²⁺", "spin": "singlet", "shape": "pentagonal pyramidal", "donors": {"H₂O": 6}, "free_energy_above_it_with_no_outer_waters_kJ_per_mol": {"ωB97M-V": 6.6, "PBE0-D3(BJ)": 8.4, "r²SCAN-D4": 5.4, "LC-ωPBE-D3(BJ)": 10.0}}, {"form": "[Sn(H₂O)₄]²⁺", "spin": "singlet", "shape": "seesaw", "donors": {"H₂O": 4}, "free_energy_above_it_with_no_outer_waters_kJ_per_mol": {"ωB97M-V": 3.4, "PBE0-D3(BJ)": 4.0, "r²SCAN-D4": 6.8, "LC-ωPBE-D3(BJ)": -0.4}}], "forms_compared_with_outer_waters": {"about": "Each is from its own search, and as DFT left it. Their free energies are by ωB97M-V and the learned potential's vibrations, and are unsure by about 10 kJ/mol. ", "forms": [{"form": "[Sn(H₂O)₅]²⁺", "spin": "singlet", "shape": "square pyramidal", "donors": {"H₂O": 5}, "free_energy_kJ_per_mol": 0}, {"form": "[Sn(H₂O)₆]²⁺", "spin": "singlet", "shape": "pentagonal pyramidal", "donors": {"H₂O": 6}}]}, "its_clusters_with_outer_waters": [{"hydrogen_bonds_given_to_the_outer_waters": 8, "hydrogen_bonds_taken_from_them": 2, "ωB97M-V_charge_on_them_e": 0.56, "B3LYP-D4_bonds_to_the_centre_Å": {"H₂O": [2.218, 2.295, 2.387, 2.653, 2.821]}, "ωB97M-V_chemical_potential_less_that_with_no_outer_waters_kJ_per_mol": -32.2}, {"hydrogen_bonds_given_to_the_outer_waters": 9, "hydrogen_bonds_taken_from_them": 3, "ωB97M-V_charge_on_them_e": 0.55, "B3LYP-D4_bonds_to_the_centre_Å": {"H₂O": [2.281, 2.332, 2.442, 2.587, 2.758]}, "ωB97M-V_chemical_potential_less_that_with_no_outer_waters_kJ_per_mol": -6.0}, {"hydrogen_bonds_given_to_the_outer_waters": 9, "hydrogen_bonds_taken_from_them": 2, "ωB97M-V_charge_on_them_e": 0.58, "B3LYP-D4_bonds_to_the_centre_Å": {"H₂O": [2.224, 2.322, 2.39, 2.698, 2.752]}, "ωB97M-V_chemical_potential_less_that_with_no_outer_waters_kJ_per_mol": -17.1}, {"hydrogen_bonds_given_to_the_outer_waters": 10, "hydrogen_bonds_taken_from_them": 2, "ωB97M-V_charge_on_them_e": 0.6, "B3LYP-D4_bonds_to_the_centre_Å": {"H₂O": [2.259, 2.321, 2.441, 2.565, 2.777]}, "ωB97M-V_chemical_potential_less_that_with_no_outer_waters_kJ_per_mol": -20.9}, {"hydrogen_bonds_given_to_the_outer_waters": 10, "hydrogen_bonds_taken_from_them": 2, "ωB97M-V_charge_on_them_e": 0.63, "B3LYP-D4_bonds_to_the_centre_Å": {"H₂O": [2.229, 2.364, 2.514, 2.525, 2.742]}, "ωB97M-V_chemical_potential_less_that_with_no_outer_waters_kJ_per_mol": -21.6}]}, {"species": "C₃H₄N₂", "spin": "singlet", "the_ligands'_movable_protons_are_on": {"ring N": 1}, "most_positive_proton": {"on": "N", "ωB97M-V_charge_e": 0.364, "B3LYP-D4_bond_length_Å": 1.018}, "ωB97M-V_most_negative_donor's_charge_e": -0.49, "ωB97M-V_levels_eV": {"highest filled": -8.855, "lowest empty": 1.302}, "ωB97M-V_dipole_D": 5.42, "ωB97M-V_SMD_solvation_energy_kJ_per_mol": -39.2, "CCSD_T1_diagnostic": 0.0121, "B3LYP-D4_zero_point_energy_kJ_per_mol": 186.9, "symmetry_number": 1, "searched": {"relaxations by the learned potential": 132, "constitutions ranked by DFT": 1, "forms that DFT began to relax": 1}, "its_clusters_with_outer_waters": [{"hydrogen_bonds_given_to_the_outer_waters": 1, "hydrogen_bonds_taken_from_them": 1, "ωB97M-V_charge_on_them_e": -0.06, "ωB97M-V_chemical_potential_less_that_with_no_outer_waters_kJ_per_mol": 12.3}, {"hydrogen_bonds_given_to_the_outer_waters": 1, "hydrogen_bonds_taken_from_them": 2, "ωB97M-V_charge_on_them_e": -0.07, "ωB97M-V_chemical_potential_less_that_with_no_outer_waters_kJ_per_mol": 14.3}, {"hydrogen_bonds_given_to_the_outer_waters": 1, "hydrogen_bonds_taken_from_them": 2, "ωB97M-V_charge_on_them_e": -0.08, "ωB97M-V_chemical_potential_less_that_with_no_outer_waters_kJ_per_mol": 11.4}]}, {"species": "[Sn(C₃H₄N₂)(H₂O)₃]²⁺", "spin": "singlet", "coordination_number": 4, "shape": "distorted seesaw", "bonds_to_the_centre": [{"donor": "ring N of C₃H₄N₂", "B3LYP-D4_lengths_Å": [2.252], "ωB97M-V_bond_orders": [0.49]}, {"donor": "H₂O", "B3LYP-D4_lengths_Å": [2.316, 2.468, 2.469], "ωB97M-V_bond_orders": [0.34, 0.26, 0.26]}], "ωB97M-V_charges_e": {"Sn": 1.21, "C₃H₄N₂": 0.31, "H₂O, on average": 0.16}, "the_ligands'_movable_protons_are_on": {"ring N": 1}, "most_positive_proton": {"on": "O", "ωB97M-V_charge_e": 0.444, "B3LYP-D4_bond_length_Å": 0.974}, "ωB97M-V_levels_eV": {"highest filled": -9.593, "lowest empty": 0.333}, "ωB97M-V_dipole_D": 9.62, "ωB97M-V_SMD_solvation_energy_kJ_per_mol": -852.3, "CCSD_T1_diagnostic": 0.0126, "B3LYP-D4_zero_point_energy_kJ_per_mol": 382.9, "symmetry_number": 1, "searched": {"relaxations by the learned potential": 176, "constitutions ranked by DFT": 12, "forms that DFT began to relax": 9}, "other_forms": [{"form": "[Sn(C₃H₄N₂)(H₂O)₅]²⁺", "spin": "singlet", "shape": "pentagonal pyramidal", "donors": {"ring N of C₃H₄N₂": 1, "H₂O": 5}, "the_ligands'_movable_protons_are_on": {"ring N": 1}, "free_energy_above_it_with_no_outer_waters_kJ_per_mol": {"ωB97M-V": 15.8, "PBE0-D3(BJ)": 17.6, "r²SCAN-D4": 12.8, "LC-ωPBE-D3(BJ)": 23.6}}, {"form": "[Sn(C₃H₄N₂)(H₂O)₄]²⁺", "spin": "singlet", "shape": "square pyramidal", "donors": {"ring N of C₃H₄N₂": 1, "H₂O": 4}, "the_ligands'_movable_protons_are_on": {"ring N": 1}, "free_energy_above_it_with_no_outer_waters_kJ_per_mol": {"ωB97M-V": 11.7, "PBE0-D3(BJ)": 10.8, "r²SCAN-D4": 9.4, "LC-ωPBE-D3(BJ)": 15.0}}], "B3LYP-D4_harmonic_wavenumbers_cm⁻¹": "10i 54 78 86 114 124 134 141 162 171 180 183 196 214 272 386 395 477 536 548 623 651 655 691 767 866 897 930 960 1069 1102 1138 1198 1280 1371 1462 1535 1575 1578 1579 1583 3270 3292 3296 3586 3716 3734 3735 3795 3814 3815", "B3LYP-D4_atoms_Å": "Sn 0.000 0.000 0.000; C -1.986 3.822 -0.968; C -1.489 2.871 -0.116; N -0.950 1.845 -0.874; C -1.116 2.166 -2.156; N -1.738 3.352 -2.240; H -2.483 4.770 -0.787; H -1.478 2.849 0.971; H -0.802 1.573 -3.011; O 0.440 -0.583 -2.198; O 1.993 1.354 -0.536; O -2.161 -0.904 -0.778; H -1.983 3.824 -3.110; H 0.009 -1.406 -2.491; H 1.386 -0.680 -2.408; H 2.019 1.759 -1.420; H 2.839 0.885 -0.440; H -2.428 -0.656 -1.679; H -2.227 -1.873 -0.744", "forms_compared_with_outer_waters": {"about": "Each is from its own search, and as DFT left it. Their free energies are by ωB97M-V and the learned potential's vibrations, and are unsure by about 10 kJ/mol. ", "forms": [{"form": "[Sn(C₃H₄N₂)(H₂O)₃]²⁺", "spin": "singlet", "shape": "seesaw", "donors": {"ring N of C₃H₄N₂": 1, "H₂O": 3}, "the_ligands'_movable_protons_are_on": {"ring N": 1}, "free_energy_kJ_per_mol": 0}, {"form": "[Sn(C₃H₄N₂)(H₂O)₅]²⁺", "spin": "singlet", "shape": "pentagonal pyramidal", "donors": {"ring N of C₃H₄N₂": 1, "H₂O": 5}, "the_ligands'_movable_protons_are_on": {"ring N": 1}, "free_energy_kJ_per_mol": 16}]}, "its_clusters_with_outer_waters": [{"hydrogen_bonds_given_to_the_outer_waters": 6, "hydrogen_bonds_taken_from_them": 2, "ωB97M-V_charge_on_them_e": 0.4, "B3LYP-D4_bonds_to_the_centre_Å": {"ring N of C₃H₄N₂": [2.252], "H₂O": [2.298, 2.382, 2.615]}, "ωB97M-V_chemical_potential_less_that_with_no_outer_waters_kJ_per_mol": -6.7}], "the_first_cluster's_B3LYP-D4_atoms_Å": "Sn 0.000 0.000 0.000; C -2.782 2.599 -2.237; C -2.454 1.710 -1.246; N -1.112 1.392 -1.377; C -0.646 2.076 -2.422; N -1.630 2.809 -2.962; H -3.719 3.091 -2.484; H -3.072 1.283 -0.459; H 0.371 2.049 -2.801; O 0.875 -0.991 -1.879; O 1.843 1.409 -0.537; O -1.894 -1.612 -0.807; H -1.508 3.439 -3.786; H 0.618 -1.955 -1.950; H 1.869 -0.914 -1.937; H 2.594 0.842 -0.842; H 2.178 1.953 0.237; H -2.485 -1.204 -1.460; H -1.450 -2.351 -1.287; O 2.873 3.279 -2.499; H 3.424 2.610 -2.976; H 2.339 2.735 -1.885; O 6.540 1.449 -5.115; H 6.976 2.297 -4.932; H 7.178 0.780 -4.821; O 1.608 3.730 -4.984; H 1.698 2.806 -5.308; H 1.963 3.689 -4.068; O 2.738 3.022 1.371; H 3.342 2.612 2.008; H 3.304 3.618 0.816; O 4.074 1.241 -3.901; H 4.957 1.306 -4.335; H 3.406 1.122 -4.617; O -0.623 -3.165 -4.815; H 0.030 -3.601 -5.384; H -0.383 -2.208 -4.832; O 4.101 4.598 -0.409; H 3.765 4.159 -1.229; H 5.061 4.462 -0.422; O 0.012 -0.475 -4.507; H 0.265 -0.536 -3.558; H -0.811 0.038 -4.516; O -0.993 4.477 -5.093; H -1.331 4.213 -5.962; H -0.031 4.223 -5.099; O -0.247 -3.372 -2.150; H 0.087 -4.227 -1.841; H -0.378 -3.447 -3.133; O 1.974 1.048 -5.677; H 2.091 0.763 -6.596; H 1.258 0.476 -5.303; O 3.450 -0.343 -1.844; H 4.176 -0.911 -1.545; H 3.781 0.167 -2.633"}], "run_times": ["a search by a learned potential (OrbMol-v2, with a cheap continuum), with single points by B3LYP-D4 in C-PCM water in PySCF, 3 runs (3 to 19 atoms): 18 to 232 s each on 8 vCPUs (AMD EPYC).", "relaxation of the likeliest forms by B3LYP-D4 in C-PCM water, in PySCF, 3 runs (13 to 25 atoms): 118 to 750 s each on 8 vCPUs (AMD EPYC, Intel Xeon).", "a search by a learned potential (OrbMol-v2, with a cheap continuum), with single points and forces by B3LYP-D4 in C-PCM water in PySCF, 2 runs (19 to 25 atoms): 189 to 421 s each on 8 vCPUs (AMD EPYC).", "relaxation of the likeliest forms by B3LYP-D4 in C-PCM water, in PySCF, 2 runs (3 to 9 atoms): 17 to 33 s each on 4 vCPUs (AMD EPYC).", "vibrations by B3LYP-D4 in C-PCM water, in PySCF, 3 runs (3 to 13 atoms): 5 to 442 s each on 4 vCPUs (AMD EPYC).", "def2-TZVPD single points in PySCF, in four functionals in SMD water, and in ωB97M-V also in C-PCM and a vacuum, 10 runs (3 to 25 atoms): 11 to 951 s each on 4 vCPUs (AMD EPYC, Intel Xeon).", "vibrations by B3LYP-D4 in C-PCM water, in PySCF, 5 runs (16 to 25 atoms): 189 to 856 s each on 16 vCPUs (AMD EPYC, Intel Xeon).", "a search of outer waters by a learned potential (OrbMol-v2, with a cheap continuum), 12 runs (45 to 61 atoms): 580 to 1,252 s each on 32 vCPUs (AMD EPYC, Intel Xeon).", "relaxation with outer waters by B3LYP-D4 in C-PCM water, in PySCF, 12 runs (45 to 61 atoms): 362 to 1,214 s each on 16 vCPUs (AMD EPYC, Intel Xeon).", "def2-TZVPD single points in PySCF, in three functionals in SMD water, 10 runs (45 to 55 atoms): 519 to 1,086 s each on 16 vCPUs (AMD EPYC, Intel Xeon).", "vibrations with outer waters by B3LYP-D4 in C-PCM water, in PySCF, 15 runs (45 to 55 atoms): 1,207 to 2,465 s each on 32 vCPUs (AMD EPYC, Intel Xeon).", "def2-TZVPD single points in PySCF, in three functionals in SMD water, 2 runs (55 to 61 atoms): 1,124 to 1,296 s each on 32 vCPUs (AMD EPYC)."]}